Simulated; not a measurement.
{"formula": "Sr3Pd3Ga", "space_group": "C2/m", "property": "Bader charges", "method": {"name": "r²SCAN, with Bader's analysis of the density", "program": "our DFT code", "known_error": "In our tests on over 100 crystals, our DFT code's and VASP's mean charges of an element differed by 0.01 e in the median, and by about 0.3 e at most, in perchlorates, where our DFT code's match a calculation with all the electrons."}, "notes": ["Sites are numbered by element in the order of the structure's list, and are given only where an element's atoms differ by 0.05 e or more.", "A Bader charge is not an oxidation state: in a salt it's usually smaller, and in an alloy it also counts how the atoms share the space.", "Our own script averages the atoms' charges, and gives any maximum of the density on a bond between two like atoms of a non-metal or metalloid to those atoms.", "Electrons between the atoms, as in an electride, count as an atom's unless the density has a maximum there."], "structure": {"cell": {"a": 11.393, "b": 4.411, "c": 15.293, "beta": 111.11}, "sites": [["Sr", "4i", 0.0256, 0, 0.3834], ["Sr", "4i", 0.101, 0, 0.9237], ["Sr", "4i", 0.2463, 0, 0.2301], ["Pd", "4i", 0.3528, 0, 0.46], ["Pd", "4i", 0.3916, 0, 0.9212], ["Pd", "4i", 0.4385, 0, 0.7557], ["Ga", "4i", 0.2589, 0, 0.5956]], "relaxed_in": "r²SCAN", "starting_structure": "a calculated one from the Alexandria database"}, "values": {"mean_charges_e": {"Sr": 1.31, "Pd": -1.3, "Ga": -0.01}, "charges_of_unlike_sites_e": {"Pd1": -1.09, "Pd2": -1.41, "Pd3": -1.4}, "mean_basin_volumes_Å3": {"Sr": 20.9, "Pd": 32.2, "Ga": 19.7}}, "ground_state": {"method": "r²SCAN", "program": "our DFT code", "energy_above_hull_meV_per_atom": 30, "magnetic_order": "none"}, "run_times": {"this_property": ["Our DFT code, r²SCAN single point with Bader charges (14 atoms, 288 k-points): 26 s on 16 vCPUs (AMD EPYC)."]}}